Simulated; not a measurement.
{"formula": "Mg3BeAl8O16", "space_group": "P6_3mc", "property": "band gap", "method": {"name": "HSE06, without phonons or spin–orbit coupling, but for the values that name the coupling", "program": "dft"}, "values": {"band_gap_eV": 7.35, "gap_type": "direct", "valence_top_at": "Γ", "conduction_bottom_at": "Γ", "least_direct_gap_eV": 7.35, "band_gap_with_spin_orbit_eV": 7.34}, "structure": {"cell": {"a": 5.662, "c": 18.38}, "sites": [["Mg", "2a", 0, 0, 0], ["Mg", "2b", "1/3", "2/3", 0.0625], ["Mg", "2b", "1/3", "2/3", 0.2504], ["Be", "2b", "1/3", "2/3", 0.7996], ["Al", "2a", 0, 0, 0.2899], ["Al", "2b", "1/3", "2/3", 0.5331], ["Al", "6c", 0.165, 0.835, 0.6597], ["Al", "6c", 0.4981, 0.5019, 0.405], ["O", "2a", 0, 0, 0.1052], ["O", "2b", "1/3", "2/3", 0.354], ["O", "2b", "1/3", "2/3", 0.7145], ["O", "2b", "1/3", "2/3", 0.9558], ["O", "6c", 0.1477, 0.8523, 0.219], ["O", "6c", 0.1786, 0.8214, 0.8432], ["O", "6c", 0.1848, 0.8152, 0.466], ["O", "6c", 0.4823, 0.5177, 0.6]], "relaxed_in": "r²SCAN", "starting_structure": "a calculated one from the Materials Project"}, "ground_state": {"method": "r²SCAN", "program": "dft", "energy_above_hull_meV_per_atom": 24, "band_gap_eV": 6.36, "magnetic_order": "none"}, "notes_on_the_results": {"notes": ["The gap with spin–orbit coupling is HSE06's, less the 0.01 eV that the coupling takes from the gap in r²SCAN on this structure.", "The remaining notes are on the crystal's structure and ground state.", "The crystal lies 24 meV per atom above another structure of this formula, a measured one (COD 9009303) in space group P6_3mc too but with its atoms arranged differently."], "on_the_method": {"known_error": "In our tests on 19 crystals other than halides to which it gave over 6 eV, HSE06 missed the measured gap, mostly an edge of absorption, by 0.65 eV on average, and was usually too narrow."}}, "run_times": {"this_property": ["HSE06 single point with band energies (56 atoms, 16 k-points, bands at 4 k-points): 64 s on 16 vCPUs (AMD EPYC).", "r²SCAN+SOC single point with band energies (56 atoms, 32 k-points, with a search for the band edges over many further k-points): 2.2 min on 16 vCPUs (AMD EPYC).", "Together these used 52 vCPU-minutes.", "Of these, the runs added for a study of the band edges with spin–orbit coupling (methods run: r²SCAN+SOC) used 35 vCPU-minutes.", "A calculation may also rest on runs that weren't added for it."]}}